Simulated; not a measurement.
{"material": "P6₃/mcm Hf₅Si₃(10-10) on P4/nmm ZrSiS(001)", "family": "joints between two conductors", "design": {"substrate": "ZrSiS", "film": "Hf5Si3", "fit": 1}, "method": "One abrupt interface between two stoichiometric slabs in vacuum, at 0 K, with the film strained to the substrate. Indices are on the axes of each space group's standard setting. Each crystal was relaxed beforehand in r²SCAN+rVV10 in VASP. The learned potential PET-MAD ranked its faces and endings, and with D3 chose the arrangement, and but for magnetic metals and some other magnets set the film's thinning and inner displacements and each slab's far face, which DFT holds as they are. r²SCAN+rVV10 in our DFT code (PAW, 480 eV, dipole correction) relaxed up to 6 Å on each side of the interface, and the same atoms of each slab alone, for up to three pairs of endings. The values are those of the pair with the highest work of separation less the cost of its two cuts, which is the potential's less what the bare slabs gain in DFT.", "check_against_measurements": {"summary": "The works were compared with published values for 30 pairs. The 6 pairs of solid elements, whose values rest on estimated surface energies, were 0.27 J/m² off (root mean square), but the 24 of a metal on a carbide, nitride or boride, mostly measured as liquid drops and then raised by 28% (the median by which the solid metals' calculated surface energies exceed their liquids' measured surface tensions), were 1.3 J/m² too high on average, and their differences hardly beat predicting none (1.15 against 1.26 J/m²). The work functions of 41 faces, nearly all of elements, were 0.31 eV off, and 0.11 eV too low on average. Works between other compounds, and the distance, are unchecked. About a fifth of the library was added after this comparison: most of its magnets, ordered alloys and semimetals, every crystal of over 24 atoms, and those with Pr, Nd or a noble gas.", "properties": {"work of separation": {"bar": "missed, with an error in a change of 1.18 J/m², against a bar of 0.45 and 1.44 for predicting no change", "least_change_taken_as_resolved": "1.45 J/m²"}, "contact potential": {"bar": "missed, with an error in a change of 0.41 eV, against a bar of 0.30 and 0.82 for predicting no change", "least_change_taken_as_resolved": "0.45 eV"}}}, "warnings": ["Nothing tests how far the two crystals would react in time, or whether this interface could be grown. Other faces, endings or oxygen contents can give very different values."], "caution": "Some of these results are doubtful; see the notes after them.", "substrate": {"formula": "ZrSiS", "space_group": "P4/nmm", "lattice_lengths_A": [3.544, 3.544, 8.116], "face": "(001)", "cells_in_the_ending": 1, "outer_planes_before_relaxing": "S, Zr at 0.9 Å", "on_the_relaxed_bare_face": "each element's outermost atom lies at a depth of 0.0 Å for S, 1.0 Å for Zr and 3.1 Å for Si", "bare_work_function_eV": 4.82}, "film": {"formula": "Hf5Si3", "space_group": "P6_3/mcm", "lattice_lengths_A": [7.846, 7.846, 5.456], "face": "(10-10)", "cells_in_the_ending": 1, "outer_planes_before_relaxing": "Hf₂, Hf₂ at 0.5 Å, Si₂ at 0.9 Å, Si₂ at 2.4 Å", "on_the_relaxed_bare_face": "each element's outermost atom lies at a depth of 0.0 Å for Hf and 0.7 Å for Si", "note": "The lattice lengths are the unstrained crystal's, and the bare levels the strained film's.", "bare_work_function_eV": 3.93}, "fit": "3 cells of Hf₅Si₃(10-10) on 10 of ZrSiS(001), with [1-210] along [120], in 125.6 Å² and 216 atoms; the film is strained by +1.0% and −3.2% in the plane and +0.4% along its normal", "values": {"work_of_separation_J_per_m2": 2.48, "shortest_distance_across_A": 2.43, "contact_potential_eV": -0.9}, "standard_errors": {}, "definitions": {"work_of_separation_J_per_m2": "The energy to part the interface into two relaxed slabs, with the film still strained.", "shortest_distance_across_A": "The shortest distance between an atom of the substrate and one of the film.", "contact_potential_eV": "The film's work function less the substrate's, on the bare faces that join."}, "search": ["the learned potential PET-MAD, with D3's dispersion, relaxed 30 placings of 3 pairs of endings, and has a work of separation of 2.63 J/m² for this one", "ZrSiS ends, before relaxing and in one cell of its face, in S, Zr at 0.9 Å", "Hf₅Si₃ ends, before relaxing and in one cell of its face, in Hf₂, Hf₂ at 0.5 Å, Si₂ at 0.9 Å, Si₂ at 2.4 Å"], "other_endings": ["in the same DFT with Hf₅Si₃ ending in Hf₂Si₂, Hf₂ at 1.7 Å, Hf₂ at 2.3 Å, Si₂ at 2.7 Å, which ranks 1.19 J/m² behind: contact potential −1.05 eV and work of separation 1.30 J/m², with a bare work function of 3.78 eV for Hf₅Si₃ and Si–S nearest across (its joined cell's furthest atom, of S, moved 0.21 Å)", "in the same DFT with Hf₅Si₃ ending in Si₂, Hf₂ at 0.4 Å, Hf₂ at 0.9 Å, Hf₂Si₂ at 2.7 Å, which ranks 1.25 J/m² behind: contact potential −0.33 eV and work of separation 1.11 J/m², with a bare work function of 4.49 eV for Hf₅Si₃ and Si–S nearest across (its joined cell's furthest atom, of Hf, moved 0.67 Å)"], "bonding": "shortest distance across 2.43 Å (Hf–S, the film's atom first); contacts within 1.17 times their covalent radii and 0.7 Å of both atoms' shortest: Hf–S 16.7 per nm² at 2.43–2.99 Å, Hf–Zr 1.6 per nm² at 3.26–3.27 Å", "structure": {"cell_A": [[3.544, 7.088, 0.0], [-14.175, 7.088, 0.0], [0.0, 0.0, 43.2]], "symbols": "S Zr Si Si Zr S S Zr Si Si Zr S S Zr Si Si Zr S S Zr Si Si Zr S S Zr Si Si Zr S S Zr Si Si Zr S S Zr Si Si Zr S S Zr Si Si Zr S S Zr Si Si Zr S S Zr Si Si Zr S S Zr Si Si Zr S S Zr Si Si Zr S S Zr Si Si Zr S S Zr Si Si Zr S S Zr Si Si Zr S S Zr Si Si Zr S S Zr Si Si Zr S S Zr Si Si Zr S S Zr Si Si Zr S S Zr Si Si Zr S Hf Hf Si Si Hf Hf Hf Hf Si Si Si Si Hf Hf Hf Hf Hf Hf Si Si Hf Hf Hf Hf Si Si Si Si Hf Hf Hf Hf Hf Hf Si Si Hf Hf Hf Hf Si Si Si Si Hf Hf Hf Hf Hf Hf Si Si Hf Hf Hf Hf Si Si Si Si Hf Hf Hf Hf Hf Hf Si Si Hf Hf Hf Hf Si Si Si Si Hf Hf Hf Hf Hf Hf Si Si Hf Hf Hf Hf Si Si Si Si Hf Hf Hf Hf", "substrate_atoms": 120, "positions_from_the_learned_potential_A": [[-8.86, 7.09, 7.55], [-10.63, 8.86, 8.51], [-10.63, 7.09, 10.67], [-8.86, 8.86, 10.67], [-8.86, 7.09, 12.83], [-10.63, 8.86, 13.71], [-8.86, 7.09, 15.7], [-10.63, 8.86, 16.58], [-10.65, 7.07, 18.74], [-8.88, 8.84, 18.75], [-8.93, 7.06, 20.89], [-10.75, 8.76, 21.91], [-8.86, 10.63, 7.55], [-10.63, 12.41, 8.51], [-10.63, 10.63, 10.67], [-8.86, 12.4, 10.67], [-8.86, 10.63, 12.83], [-10.63, 12.4, 13.71], [-8.86, 10.63, 15.7], [-10.63, 12.4, 16.58], [-10.65, 10.62, 18.73], [-8.87, 12.37, 18.74], [-8.93, 10.58, 20.9], [-10.65, 12.39, 21.92], [-5.31, 3.55, 7.55], [-7.09, 5.32, 8.51], [-3.55, 10.63, 10.67], [-5.32, 5.32, 10.67], [-5.32, 3.54, 12.83], [-7.09, 5.32, 13.71], [-5.32, 3.54, 15.7], [-7.09, 5.32, 16.58], [-7.09, 3.55, 18.75], [-5.32, 5.33, 18.74], [-5.26, 3.55, 20.84], [-7.1, 5.38, 21.83], [-5.31, 7.09, 7.55], [-7.09, 8.86, 8.51], [-7.09, 7.09, 10.67], [-5.32, 8.86, 10.67], [-5.32, 7.09, 12.83], [-7.09, 8.86, 13.71], [-5.32, 7.09, 15.7], [-7.09, 8.86, 16.58], [-7.09, 7.09, 18.77], [-5.32, 8.86, 18.77], [-5.3, 7.12, 20.92], [-7.13, 8.86, 22.02], [-5.31, 10.63, 7.55], [-10.63, 5.32, 8.51], [-7.09, 10.63, 10.67], [-8.86, 5.32, 10.67], [-5.32, 10.63, 12.83], [-10.63, 5.32, 13.71], [-5.32, 10.63, 15.7], [-10.63, 5.32, 16.58], [-7.11, 10.61, 18.76], [-8.87, 5.3, 18.75], [-5.31, 10.62, 20.92], [-7.17, 12.26, 21.86], [-1.77, 3.55, 7.55], [-3.54, 5.32, 8.51], [-3.55, 3.54, 10.67], [-1.77, 5.32, 10.67], [-1.77, 3.54, 12.83], [-3.54, 5.32, 13.71], [-1.77, 3.54, 15.7], [-3.54, 5.32, 16.58], [-3.53, 3.54, 18.72], [-1.76, 5.34, 18.74], [-1.74, 3.55, 20.84], [-3.53, 5.32, 21.62], [-1.77, 7.09, 7.55], [-3.54, 8.86, 8.51], [-3.55, 7.09, 10.67], [-1.77, 8.86, 10.67], [-1.77, 7.09, 12.83], [-3.54, 8.86, 13.71], [-1.77, 7.09, 15.7], [-3.54, 8.86, 16.58], [-3.53, 7.11, 18.76], [-1.76, 8.86, 18.75], [-1.74, 7.12, 20.93], [-3.47, 8.99, 22.07], [-12.4, 7.09, 7.55], [0.0, 1.77, 8.51], [3.54, 7.09, 10.67], [-12.4, 8.86, 10.67], [-12.4, 7.09, 12.83], [0.0, 1.77, 13.71], [-12.4, 7.09, 15.7], [0.0, 1.77, 16.58], [-10.63, 14.17, 18.73], [-12.41, 8.85, 18.74], [-12.42, 7.05, 20.87], [0.05, 1.83, 21.86], [1.77, 3.55, 7.55], [0.0, 5.32, 8.51], [-0.0, 3.54, 10.67], [1.77, 5.32, 10.67], [-12.4, 10.63, 12.83], [0.0, 5.32, 13.71], [-12.4, 10.63, 15.7], [0.0, 5.32, 16.58], [0.01, 3.56, 18.73], [1.77, 5.32, 18.73], [1.78, 3.58, 20.87], [0.04, 5.39, 21.91], [1.77, 7.09, 7.55], [-3.54, 1.77, 8.51], [-0.0, 7.09, 10.67], [-1.77, 1.77, 10.67], [1.77, 7.09, 12.83], [-3.54, 1.77, 13.71], [1.77, 7.09, 15.7], [-3.54, 1.77, 16.58], [0.01, 7.1, 18.75], [-1.76, 1.77, 18.73], [1.8, 7.09, 20.89], [-3.43, 1.72, 21.92], [-9.57, 9.21, 35.56], [-5.49, 11.45, 35.56], [-8.32, 11.7, 35.65], [-6.73, 8.97, 35.65], [-10.92, 6.5, 33.99], [-7.68, 7.08, 33.99], [-5.17, 9.15, 33.37], [-7.53, 10.33, 33.38], [-8.81, 4.81, 32.98], [-9.79, 8.77, 32.98], [-8.01, 12.32, 31.51], [-7.05, 8.35, 31.51], [-6.94, 5.61, 31.12], [-9.3, 6.79, 31.11], [-5.9, 10.63, 30.56], [-9.16, 10.04, 30.56], [-7.81, 12.71, 28.84], [-7.24, 7.95, 28.85], [-10.1, 8.16, 28.84], [-8.5, 5.42, 28.84], [-9.13, 10.1, 27.2], [-5.91, 10.62, 27.15], [-6.94, 5.61, 26.59], [-9.29, 6.81, 26.61], [-7.06, 8.41, 26.15], [-8.0, 12.33, 26.14], [-9.65, 8.87, 24.84], [-8.82, 4.8, 24.78], [-5.19, 9.13, 24.21], [-7.49, 10.47, 24.09], [-7.63, 7.05, 23.85], [-10.79, 6.67, 23.85], [-0.12, 4.49, 35.56], [-10.22, 13.82, 35.56], [1.13, 6.97, 35.65], [-11.46, 11.33, 35.65], [-1.47, 1.77, 33.99], [-12.4, 9.44, 33.99], [-9.89, 11.52, 33.37], [1.92, 5.61, 33.38], [-13.54, 7.17, 32.98], [-0.34, 4.04, 32.98], [1.44, 7.59, 31.51], [-11.77, 10.71, 31.51], [-11.66, 7.97, 31.12], [0.15, 2.07, 31.11], [-10.63, 12.99, 30.56], [0.29, 5.31, 30.56], [1.64, 7.99, 28.84], [-11.97, 10.32, 28.85], [-0.65, 3.43, 28.84], [-13.23, 7.79, 28.84], [0.31, 5.3, 27.14], [-10.63, 12.98, 27.14], [-11.65, 8.0, 26.58], [0.14, 2.05, 26.6], [-11.76, 10.74, 26.16], [1.42, 7.54, 26.15], [-0.33, 4.03, 24.77], [-13.56, 7.14, 24.77], [-9.89, 11.53, 24.25], [1.89, 5.53, 24.07], [-12.41, 9.36, 23.84], [-1.56, 1.78, 23.83], [-4.84, 6.85, 35.56], [-0.77, 9.09, 35.56], [-3.6, 9.34, 35.65], [-2.01, 6.6, 35.65], [-6.2, 4.13, 33.99], [-2.95, 4.72, 33.99], [-0.44, 6.79, 33.37], [-2.8, 7.97, 33.38], [-4.09, 2.45, 32.98], [-5.06, 6.41, 32.98], [-3.29, 9.96, 31.51], [-2.32, 5.99, 31.51], [-2.21, 3.25, 31.12], [-4.58, 4.43, 31.11], [-1.18, 8.27, 30.56], [-4.43, 7.67, 30.56], [-3.09, 10.35, 28.84], [-2.52, 5.59, 28.85], [-5.37, 5.79, 28.84], [-3.78, 3.06, 28.84], [-4.45, 7.67, 27.13], [-1.2, 8.23, 27.2], [-2.23, 3.22, 26.6], [-4.59, 4.43, 26.62], [-2.27, 5.98, 26.2], [-3.31, 9.91, 26.2], [-5.07, 6.38, 24.72], [-4.18, 2.42, 24.82], [-0.42, 6.82, 24.11], [-2.83, 7.9, 24.34], [-2.96, 4.67, 23.9], [-6.28, 4.07, 23.87]], "relaxed_positions_A": [[-8.86, 7.09, 7.55], [-10.63, 8.86, 8.51], [-10.63, 7.09, 10.67], [-8.86, 8.86, 10.67], [-8.86, 7.09, 12.83], [-10.63, 8.86, 13.71], [-8.86, 7.09, 15.7], [-10.63, 8.86, 16.58], [-10.66, 7.07, 18.76], [-8.87, 8.84, 18.78], [-8.92, 7.05, 20.92], [-10.75, 8.75, 21.96], [-8.86, 10.63, 7.55], [-10.63, 12.41, 8.51], [-10.63, 10.63, 10.67], [-8.86, 12.4, 10.67], [-8.86, 10.63, 12.83], [-10.63, 12.4, 13.71], [-8.86, 10.63, 15.7], [-10.63, 12.4, 16.58], [-10.65, 10.62, 18.76], [-8.87, 12.38, 18.77], [-8.91, 10.6, 20.92], [-10.64, 12.38, 21.94], [-5.31, 3.55, 7.55], [-7.09, 5.32, 8.51], [-3.55, 10.63, 10.67], [-5.32, 5.32, 10.67], [-5.32, 3.54, 12.83], [-7.09, 5.32, 13.71], [-5.32, 3.54, 15.7], [-7.09, 5.32, 16.58], [-7.08, 3.55, 18.78], [-5.31, 5.33, 18.76], [-5.26, 3.58, 20.88], [-7.09, 5.38, 21.91], [-5.31, 7.09, 7.55], [-7.09, 8.86, 8.51], [-7.09, 7.09, 10.67], [-5.32, 8.86, 10.67], [-5.32, 7.09, 12.83], [-7.09, 8.86, 13.71], [-5.32, 7.09, 15.7], [-7.09, 8.86, 16.58], [-7.09, 7.09, 18.78], [-5.31, 8.87, 18.79], [-5.31, 7.12, 20.92], [-7.09, 8.85, 22.06], [-5.31, 10.63, 7.55], [-10.63, 5.32, 8.51], [-7.09, 10.63, 10.67], [-8.86, 5.32, 10.67], [-5.32, 10.63, 12.83], [-10.63, 5.32, 13.71], [-5.32, 10.63, 15.7], [-10.63, 5.32, 16.58], [-7.1, 10.62, 18.79], [-8.87, 5.3, 18.77], [-5.32, 10.63, 20.95], [-7.17, 12.28, 21.92], [-1.77, 3.55, 7.55], [-3.54, 5.32, 8.51], [-3.55, 3.54, 10.67], [-1.77, 5.32, 10.67], [-1.77, 3.54, 12.83], [-3.54, 5.32, 13.71], [-1.77, 3.54, 15.7], [-3.54, 5.32, 16.58], [-3.52, 3.54, 18.74], [-1.75, 5.33, 18.76], [-1.76, 3.55, 20.89], [-3.51, 5.34, 21.7], [-1.77, 7.09, 7.55], [-3.54, 8.86, 8.51], [-3.55, 7.09, 10.67], [-1.77, 8.86, 10.67], [-1.77, 7.09, 12.83], [-3.54, 8.86, 13.71], [-1.77, 7.09, 15.7], [-3.54, 8.86, 16.58], [-3.53, 7.12, 18.77], [-1.76, 8.87, 18.78], [-1.73, 7.12, 20.94], [-3.49, 8.98, 22.09], [-12.4, 7.09, 7.55], [0.0, 1.77, 8.51], [3.54, 7.09, 10.67], [-12.4, 8.86, 10.67], [-12.4, 7.09, 12.83], [0.0, 1.77, 13.71], [-12.4, 7.09, 15.7], [0.0, 1.77, 16.58], [-10.63, 14.17, 18.75], [-12.41, 8.86, 18.76], [-12.42, 7.06, 20.89], [0.05, 1.83, 21.91], [1.77, 3.55, 7.55], [0.0, 5.32, 8.51], [-0.0, 3.54, 10.67], [1.77, 5.32, 10.67], [-12.4, 10.63, 12.83], [0.0, 5.32, 13.71], [-12.4, 10.63, 15.7], [0.0, 5.32, 16.58], [0.01, 3.56, 18.75], [1.77, 5.32, 18.76], [1.78, 3.57, 20.91], [0.04, 5.39, 21.95], [1.77, 7.09, 7.55], [-3.54, 1.77, 8.51], [-0.0, 7.09, 10.67], [-1.77, 1.77, 10.67], [1.77, 7.09, 12.83], [-3.54, 1.77, 13.71], [1.77, 7.09, 15.7], [-3.54, 1.77, 16.58], [0.01, 7.1, 18.76], [-1.76, 1.77, 18.76], [1.78, 7.09, 20.93], [-3.44, 1.72, 21.96], [-9.58, 9.2, 35.63], [-5.5, 11.44, 35.63], [-8.33, 11.69, 35.72], [-6.74, 8.96, 35.72], [-10.93, 6.49, 34.07], [-7.69, 7.07, 34.07], [-5.18, 9.14, 33.45], [-7.54, 10.32, 33.45], [-8.82, 4.8, 33.05], [-9.8, 8.76, 33.06], [-8.02, 12.31, 31.59], [-7.06, 8.34, 31.59], [-6.95, 5.6, 31.19], [-9.31, 6.78, 31.19], [-5.91, 10.62, 30.63], [-9.17, 10.03, 30.63], [-7.82, 12.7, 28.92], [-7.25, 7.95, 28.92], [-10.11, 8.15, 28.92], [-8.51, 5.42, 28.92], [-9.13, 10.1, 27.31], [-5.92, 10.62, 27.25], [-6.95, 5.6, 26.64], [-9.29, 6.81, 26.68], [-7.08, 8.42, 26.23], [-8.02, 12.32, 26.21], [-9.64, 8.87, 24.91], [-8.84, 4.79, 24.85], [-5.2, 9.12, 24.22], [-7.48, 10.46, 24.11], [-7.63, 7.08, 23.92], [-10.79, 6.65, 23.94], [-0.13, 4.48, 35.63], [-10.23, 13.81, 35.63], [1.12, 6.96, 35.72], [-11.47, 11.32, 35.72], [-1.48, 1.76, 34.07], [-12.41, 9.43, 34.07], [-9.9, 11.51, 33.45], [1.91, 5.6, 33.45], [-13.55, 7.16, 33.05], [-0.35, 4.03, 33.06], [1.43, 7.58, 31.59], [-11.78, 10.7, 31.59], [-11.68, 7.96, 31.19], [0.14, 2.06, 31.19], [-10.64, 12.99, 30.63], [0.28, 5.3, 30.63], [1.63, 7.98, 28.92], [-11.98, 10.31, 28.92], [-0.66, 3.42, 28.92], [-13.24, 7.78, 28.92], [0.3, 5.3, 27.24], [-10.64, 12.96, 27.25], [-11.66, 7.99, 26.64], [0.13, 2.03, 26.64], [-11.77, 10.74, 26.23], [1.43, 7.51, 26.22], [-0.35, 4.04, 24.84], [-13.58, 7.11, 24.83], [-9.9, 11.52, 24.26], [1.87, 5.52, 24.12], [-12.42, 9.34, 23.91], [-1.58, 1.77, 23.89], [-4.85, 6.84, 35.63], [-0.78, 9.08, 35.63], [-3.61, 9.33, 35.72], [-2.02, 6.59, 35.72], [-6.21, 4.13, 34.07], [-2.96, 4.71, 34.07], [-0.45, 6.78, 33.45], [-2.81, 7.96, 33.45], [-4.1, 2.44, 33.05], [-5.07, 6.4, 33.06], [-3.3, 9.95, 31.59], [-2.33, 5.98, 31.59], [-2.22, 3.24, 31.19], [-4.59, 4.42, 31.19], [-1.19, 8.26, 30.63], [-4.44, 7.66, 30.63], [-3.1, 10.34, 28.92], [-2.53, 5.58, 28.92], [-5.38, 5.78, 28.92], [-3.79, 3.05, 28.92], [-4.45, 7.66, 27.23], [-1.21, 8.21, 27.28], [-2.24, 3.2, 26.66], [-4.6, 4.41, 26.68], [-2.27, 5.97, 26.26], [-3.32, 9.9, 26.27], [-5.08, 6.38, 24.8], [-4.21, 2.39, 24.9], [-0.42, 6.81, 24.13], [-2.84, 7.89, 24.35], [-2.99, 4.65, 23.96], [-6.3, 4.04, 23.93]], "largest_force_eV_per_A": 0.028}, "notes_on_the_results": {"warnings": ["ZrSiS has few states at its Fermi level, which its faces, strain or doping can therefore move, and it's calculated without spin–orbit coupling."]}, "run_times": ["structure search with the learned potential PET-MAD and D3 (216 atoms): 290 s on 16 vCPUs (AMD EPYC).", "r²SCAN+rVV10 relaxation of a slab in our DFT code, 7 runs (96 to 216 atoms): 106 to 1,216 s each on 16 vCPUs (AMD EPYC, Intel Xeon).", "r²SCAN+rVV10 single point of a slab in our DFT code, 3 runs (216 atoms): 261 to 310 s each on 60 vCPUs (AMD EPYC, Intel Xeon).", "r²SCAN+rVV10 single point of a slab in our DFT code, 4 runs (96 to 120 atoms): 139 to 377 s each on 16 vCPUs (Intel Xeon)."]}